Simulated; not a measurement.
{"formula": "KNiFe(PO4)2", "space_group": "P2_1/c", "property": "electric field gradients and quadrupole couplings", "method": {"name": "r²SCAN+U (U = 2.4 eV on Ni and 2.5 eV on Fe)", "program": "our DFT code", "known_error": "In our tests on 74 crystals, none a known magnet or with a U, 83 quadrupole couplings lay typically 10% from the measured ones, but small ones can be far off, and in four salts with nearly degenerate d orbitals Fe's Mössbauer splittings were mostly 1.6 to 3 times too large."}, "notes": ["The gradients are for atoms at rest. Vzz is the tensor's principal value of largest size. A coupling is the size of eQVzz/h, for the isotope's tabulated quadrupole moment Q (Stone, IAEA, INDC(NDS)-0833, 2021). A site's number counts its element's sites in the structure's order.", "The gradient at Ni is less sure than the known error says. In our repeats of gradients over 0.3 × 10²¹ V/m² that passed our other checks, our DFT code's and VASP's sizes differed by over a quarter at 17 of 48 sites of Ni and 12 of 44 of Ir, against 4% of all others.", "The gradients are those of the magnetic state, whose order, uneven filling of the orbitals or slight distortion can give a site a gradient or an asymmetry that the structure's symmetry forbids. Where it makes a site's atoms differ, the largest is given. An NQR line leaves out the hyperfine field of that order, which would split it.", "The remaining notes are on the crystal's structure and ground state.", "In our tests on oxides, the gap in r²SCAN with a U missed measured ones by 0.5 eV on average, and was about as often too wide as too narrow.", "r²SCAN+U can choose the wrong magnetic order, or give one to a crystal that really has none."], "caution": "The crystal's structure or ground state is in some doubt; see the notes after the results.", "structure": {"cell": {"a": 5.106, "b": 14.507, "c": 9.24, "beta": 104.75}, "sites": [["K", "4e", 0.1816, 0.1772, 0.3151], ["Ni", "4e", 0.2429, 0.0446, 0.9605], ["Fe", "4e", 0.2279, 0.6289, 0.8829], ["P", "4e", 0.2562, 0.6716, 0.5365], ["P", "4e", 0.3077, 0.0062, 0.6789], ["O", "4e", 0.056, 0.0476, 0.7248], ["O", "4e", 0.0829, 0.5862, 0.4681], ["O", "4e", 0.1162, 0.7447, 0.9447], ["O", "4e", 0.2249, 0.5817, 0.0886], ["O", "4e", 0.2365, 0.6887, 0.6972], ["O", "4e", 0.4121, 0.0785, 0.5855], ["O", "4e", 0.4497, 0.1644, 0.9707], ["O", "4e", 0.4931, 0.0124, 0.1699]], "relaxed_in": "r²SCAN+U (U = 2.4 eV on Ni and 2.5 eV on Fe)", "starting_structure": "a calculated one from the Materials Project"}, "values": {"sites": {"K": {"Vzz_1e21_V_per_m2": -0.9, "asymmetry": 0.75, "Vzz_axis": "towards a neighbouring O", "isotope": "39K", "quadrupole_coupling_size_MHz": 1.31, "highest_NQR_line_MHz": 0.712}, "Ni": {"Vzz_1e21_V_per_m2": -3.67, "asymmetry": 0.79, "isotope": "61Ni", "quadrupole_coupling_size_MHz": 14.4, "highest_NQR_line_MHz": 7.9}, "Fe": {"Vzz_1e21_V_per_m2": 3.84, "asymmetry": 0.42}, "P1": {"Vzz_1e21_V_per_m2": -1.75, "asymmetry": 0.49}, "P2": {"Vzz_1e21_V_per_m2": 2.07, "asymmetry": 0.68}, "O1": {"Vzz_1e21_V_per_m2": 8.06, "asymmetry": 0.8, "isotope": "17O", "quadrupole_coupling_size_MHz": 4.99, "highest_NQR_line_MHz": 1.36}, "O2": {"Vzz_1e21_V_per_m2": 8.95, "asymmetry": 0.59, "isotope": "17O", "quadrupole_coupling_size_MHz": 5.54, "highest_NQR_line_MHz": 1.57}, "O3": {"Vzz_1e21_V_per_m2": 9.49, "asymmetry": 0.52, "isotope": "17O", "quadrupole_coupling_size_MHz": 5.88, "highest_NQR_line_MHz": 1.68}, "O4": {"Vzz_1e21_V_per_m2": 9.16, "asymmetry": 0.03, "isotope": "17O", "quadrupole_coupling_size_MHz": 5.67, "highest_NQR_line_MHz": 1.7}, "O5": {"Vzz_1e21_V_per_m2": 9.27, "asymmetry": 0.17, "isotope": "17O", "quadrupole_coupling_size_MHz": 5.74, "highest_NQR_line_MHz": 1.71}, "O6": {"Vzz_1e21_V_per_m2": 9.38, "asymmetry": 0.54, "isotope": "17O", "quadrupole_coupling_size_MHz": 5.81, "highest_NQR_line_MHz": 1.66}, "O7": {"Vzz_1e21_V_per_m2": 9.17, "asymmetry": 0.47, "isotope": "17O", "quadrupole_coupling_size_MHz": 5.68, "highest_NQR_line_MHz": 1.64}, "O8": {"Vzz_1e21_V_per_m2": 9.97, "asymmetry": 0.55, "isotope": "17O", "quadrupole_coupling_size_MHz": 6.17, "highest_NQR_line_MHz": 1.76}}}, "ground_state": {"method": "r²SCAN+U", "program": "our DFT code", "energy_above_hull_meV_per_atom": 0, "magnetic_order": "ferrimagnetic", "kind_of_order_is_decided_in_this_method": false}, "notes_on_the_results": {"notes": ["The remaining notes are on the crystal's structure and ground state.", "The magnetic order is undecided, since the lowest states are too close to rank with confidence.", "The gap depends on the order: in r²SCAN+U and on the same k-points, another state, with opposed spins and no net moment, has a gap that is 0.20 eV wider."]}, "run_times": {"this_property": ["Our DFT code, r²SCAN+U single point with electric field gradients (52 atoms, 64 k-points, spin-polarised): 2.2 min on 16 vCPUs (AMD EPYC)."]}}